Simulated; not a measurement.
{"formula": "HfZr9Zn2", "space_group": "P4/mmm", "property": "relaxed structure and formation energy", "method": {"name": "r²SCAN", "program": "dft", "known_error": "On alloys and other crystals with few anions or none in our tests, it missed measured formation enthalpies by 0.05 eV per atom and volumes by 1.5% on average. Its competing phases and elements may have used any of our builds. Put on one zero, their energies agreed within 0.13 meV per atom in nine of ten, but about one magnetic run in fifty ended in another state."}, "notes": ["A learned potential took the relaxation's first steps, and DFT finished it. No distortion of lower symmetry was looked for, except any that an order of spins or orbitals brings, so the crystal may be unstable against one.", "The values with spin–orbit coupling rest on a further run, with no atom moved. All the others leave it out.", "The hull is built from a list of measured and predicted phases of these elements, in the same method. Most of those were relaxed by a learned potential and then loosely by DFT, which in a few left the potential's cell as it was.", "In our tests the cohesive energies of 22 transition metals missed by 0.4 eV per atom on average, and a compound carries its elements' errors in proportion.", "The states at the Fermi level are averaged over about 0.1 eV.", "A label such as Zr1 counts that element's sites, in the structure's order.", "The formation energy is relative to hcp Hf, ω-Zr (lower in r²SCAN than its usual form) and hcp Zn.", "Our list of phases has no other structure of this formula, so none was compared."], "values": {"formation_energy_eV_per_atom": -0.057, "energy_above_hull_meV_per_atom": 58, "cohesive_energy_eV_per_atom": 5.1, "band_gap_eV": 0.0, "states_at_fermi_level_per_eV_per_atom": 0.97, "unenhanced_sommerfeld_coefficient_mJ_per_K2_per_mol_of_atoms": 2.28, "density_g_per_cm3": 7.3, "volume_Å3_per_atom": 21.43, "magnetic_order": "none", "formation_energy_with_spin_orbit_eV_per_atom": -0.058, "band_gap_with_spin_orbit_eV": 0.0, "states_at_fermi_level_with_spin_orbit_per_eV_per_atom": 0.97, "dimensions_of_bonding": 3, "is_polar": false, "nearest_neighbours_Å": {"Zr–Zr": 3.05, "Zr–Zn": 3.06, "Hf–Zr": 3.12}, "neighbours": {"Hf": "12 Zr (4 at 3.12 and 8 at 3.17 Å) [cuboctahedron]", "Zr1": "4 Hf at 3.12 Å and 8 Zr at 3.17 Å [cuboctahedron]", "Zr2": "8 Zr (4 at 3.05 and 4 at 3.12 Å) and 4 Zn at 3.06 Å [cuboctahedron]", "Zr3": "8 Zr (4 at 3.05 and 4 at 3.13 Å) and 4 Zn at 3.12 Å [cuboctahedron]", "Zr4": "2 Zn at 3.11 Å, 8 Zr (4 at 3.12, 2 at 3.13 and 2 at 3.17 Å) and 2 Hf at 3.17 Å [cuboctahedron]", "Zn": "12 Zr (4 at 3.06, 4 at 3.11 and 4 at 3.12 Å) [cuboctahedron]"}, "lowest_mixture_of_other_formulas": [{"formula": "Zr", "share_of_atoms": 0.417}, {"formula": "ZrZn", "space_group": "Pm-3m", "share_of_atoms": 0.333, "formation_energy_eV_per_atom": -0.322, "structure_is_from": "the Materials Project"}, {"formula": "HfZr2", "space_group": "P6/mmm", "share_of_atoms": 0.25, "formation_energy_eV_per_atom": -0.03, "structure_is_from": "OQMD"}], "energy_above_that_mixture_meV_per_atom": 58}, "structure": {"cell": {"a": 4.415, "c": 13.193}, "sites": [["Hf", "1a", 0, 0, 0], ["Zr", "1c", 0.5, 0.5, 0], ["Zr", "2e", 0, 0.5, 0.5], ["Zr", "2h", 0.5, 0.5, 0.3406], ["Zr", "4i", 0, 0.5, 0.1728], ["Zn", "2g", 0, 0, 0.3391]], "relaxed_in": "r²SCAN", "before_relaxation": {"source": "a calculated one from the Alexandria database", "space_group": "P4/mmm", "cell": {"a": 4.433, "c": 13.178}, "sites": [["Hf", "1a", 0, 0, 0], ["Zr", "1c", 0.5, 0.5, 0], ["Zr", "2e", 0, 0.5, 0.5], ["Zr", "2h", 0.5, 0.5, 0.3394], ["Zr", "4i", 0, 0.5, 0.1717], ["Zn", "2g", 0, 0, 0.3384]]}}, "notes_on_the_results": {"notes": ["No lower state came from starting with parallel or opposed spins. The first, coarse run had moments, which died in the relaxation."]}, "run_times": {"relaxation_and_ground_state": ["The learned potential PET-MAD, first guess at the structure, which DFT may not use (12 atoms): 11 s on 4 vCPUs (AMD EPYC).", "r²SCAN single point, 17 runs (12 atoms): from 17 s (128 k-points, light settings) to 71 s (128 k-points, spin-polarised, light settings) on 4 vCPUs (Intel Xeon), summing to 9.4 min.", "r²SCAN single point, 2 runs (24 atoms, 64 k-points, spin-polarised, light settings): 15 to 99 s each on 16 vCPUs (Intel Xeon).", "r²SCAN relaxation, 2 runs (12 atoms, 144 k-points, spin-polarised, 6 steps): 23 to 27 s each on 16 vCPUs (Intel Xeon).", "r²SCAN single point with band energies (12 atoms, 243 k-points, bands at 111 k-points): 13 s on 16 vCPUs (Intel Xeon).", "r²SCAN single point with density of states (12 atoms, 147 k-points, 1,176-point k-mesh for the density of states): 11 s on 16 vCPUs (Intel Xeon).", "r²SCAN+SOC single point with density of states (12 atoms, 147 k-points, 1,176-point k-mesh for the density of states): 63 s on 16 vCPUs (Intel Xeon).", "Together these used 1.8 vCPU-hours."]}}